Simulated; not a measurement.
{"material": "amorphous SiO₂/largely crystalline HfO₂ with an oxide layer of 75% C and 25% Al", "family": "dipole layers between amorphous silica and largely crystalline hafnia", "design": {"dopant": "C", "codopant": "Al", "share": 25}, "added_cations_1e14_per_cm2": {"Al": 1.81, "C": 5.44}, "method": "Learned potentials made this structure. NEP89 quenched the two films, and PET-MAD relaxed them, and then, with every mass set to 25 u, melted the middle of the stack at 5000 K, held it at 3200 K for 4.5 ps, cooled it to 1400 K in 9 ps and then to 100 K, and relaxed it. r²SCAN at 500 eV (PAW, Γ point, dipole correction) then relaxed it for up to 12 steps, towards 0.12 eV/Å. Atoms tagged 0 stayed where the potentials put them, and those tagged 2 moved as one body. The undoped stacks' and crystalline oxides' values were calculated beforehand in the DFT code, with the same PAW files. A threshold shift is the vacuum step of a blank, which is the same stack with a layer of HfO₂, less this stack's. In trials with C alone, no chain of bonds joined the silica to the hafnia in 12 of 16 cells. The shift of such a cell is that of two separate faces with the oxide between them, and not of a bonded gate stack. About half of the carbon was free CO₂.", "check_against_measurements": "This method missed its check: for six elements, differences between mean shifts were 0.32 V off, where 0.25 was allowed and predicting no change gives 0.44. That supports a large change's direction, and not its size. The other quantities are unchecked. Measured with Al alone, in other stacks: +40 mV for each 10¹⁴/cm² (Suarez-Segovia et al., IEEE Electron Device Letters), and +0.12 V for 0.56 nm of its oxide (Zheng et al., IEEE Transactions on Electron Devices, 2022). No measured shift was compared for C.", "limits": "There is no silicon channel, gate metal or fixed charge, and the layer was put at the interface by hand. The potentials have no explicit long-range electrostatics. PET-MAD's energies favour large dipoles more than r²SCAN's do, so it probably exaggerates differences between layers. The slab's free faces can set its gap. The melt's height is fixed by an assumed volume for each oxide, which the added thickness mostly repeats.", "note": "This is one small glass. Its step scatters from glass to glass by 0.6 to 1.2 V, depending on the layer, so only the mean of many is a prediction. A state's shares are as the DFT code divides it among the atoms, and another division would give other shares.", "zero_of_the_shifts": "The blank only adds HfO₂ to HfO₂, which should shift nothing, yet its vacuum step lies 0.26 ± 0.05 V from that of the stack with no layer, for an unknown cause. So the zero of these shifts is unsure by about that much, and those from the blank were mostly more negative than the measured ones.", "threshold_shift_of_all_cells_V": {"mean": -0.354, "standard_error": 0.119, "cells": 121, "mean_from_the_stack_with_no_layer": -0.088}, "r2SCAN": {"vacuum_step_hafnia_less_silica_eV": -2.765, "slab_gap_eV": 3.29, "highest_filled_state_shares": {"O": 0.95, "Si": 0.05, "Hf": 0.0, "C": 0.0, "Al": 0.0}, "lowest_empty_state_shares": {"O": 0.4, "Si": 0.0, "Hf": 0.6, "C": 0.0, "Al": 0.0}, "threshold_shift_V": 1.142, "largest_force_left_eV_per_angstrom": 0.179, "dopants": {"Al": {"effective_coordination_number": 3.97, "oxygen_bond_angstrom": 1.746, "share_of_its_oxygens_on_Si": 0.25, "share_of_its_oxygens_on_Hf": 0.5}, "C": {"effective_coordination_number": 2.3, "oxygen_bond_angstrom": 1.199, "share_of_its_oxygens_on_Si": 0.07, "share_of_its_oxygens_on_Hf": 0.29}}, "Si_O_Si_bridges": 46, "oxygens_on_one_Si": 4, "O_O_bonds": 0}, "structure_from_the_learned_potentials": {"cell_angstrom": [10.5, 10.5, 30.0], "elements": "O Si O Si O O O Si Si Si Si O O O O O O O Si O O O O O O O O Si Si O O O Si Si Si Si O O O O O Si O Si Si O O Si O O O Si Si Si O O Si O O O O O O O O O O Si Si O O Si O O O O Hf O Hf O Hf O O O O O O O Hf O O O O Hf O Hf Hf Hf Hf Hf O O O O O O O O Hf Hf O O O O O O O O Hf Hf O O Hf O Hf O O Hf O Hf O Hf O O Hf O Hf O Hf Hf O Hf O O C C O C O O O O O O O C C O O O O Al O O Al C O", "tags": "11100011011101111000110011011101001011001111000111100000000100000100000112211211111112122112122122112222121111211122211212222222211211212212112211111111111111111111111", "positions_angstrom": [[8.313, 5.296, 12.421], [3.595, 1.686, 12.288], [6.615, 2.408, 10.201], [8.991, 2.382, 6.476], [5.299, 9.043, 7.375], [9.316, 6.219, 5.39], [2.608, 0.438, 12.723], [9.368, 1.893, 11.516], [4.609, 7.704, 7.958], [2.888, 5.797, 11.362], [6.491, 2.313, 11.844], [1.715, 10.384, 10.334], [9.418, 9.768, 7.738], [0.026, 0.938, 12.125], [6.946, 5.75, 9.929], [2.2, 7.189, 10.836], [4.602, 5.04, 9.202], [3.86, 3.095, 8.264], [1.38, 1.75, 6.835], [6.755, 5.609, 5.383], [3.365, 2.863, 13.32], [4.937, 7.616, 9.536], [10.026, 8.776, 5.389], [5.055, 3.831, 6.124], [0.664, 0.819, 15.604], [8.938, 1.329, 10.024], [8.08, 2.36, 7.83], [5.376, 6.113, 10.07], [9.602, 5.049, 11.499], [0.012, 6.35, 11.888], [10.437, 7.407, 7.588], [9.95, 3.442, 11.606], [5.292, 5.45, 6.056], [2.692, 6.386, 6.407], [2.672, 0.929, 9.551], [8.342, 5.941, 9.016], [5.05, 7.238, 15.288], [9.48, 5.26, 9.886], [0.071, 2.704, 6.749], [8.96, 0.892, 5.772], [2.351, 4.682, 10.209], [1.292, 10.422, 11.907], [2.415, 5.402, 12.821], [0.711, 7.681, 11.244], [9.948, 10.167, 6.24], [8.339, 5.241, 7.575], [8.464, 3.611, 5.557], [7.556, 1.56, 9.152], [7.964, 1.802, 12.363], [0.842, 8.912, 12.316], [5.221, 1.364, 12.226], [4.161, 2.634, 6.742], [5.199, 0.071, 7.89], [8.218, 5.172, 5.956], [0.951, 0.298, 6.237], [2.693, 2.35, 6.07], [10.4, 7.28, 5.957], [2.547, 5.174, 7.5], [3.906, 0.121, 8.869], [10.385, 8.35, 9.995], [8.208, 7.57, 8.857], [5.4, 6.366, 7.423], [3.919, 6.022, 5.373], [6.625, 0.3, 8.598], [1.715, 1.569, 8.399], [3.185, 1.961, 10.706], [4.995, 1.237, 6.764], [9.597, 8.398, 8.588], [3.162, 4.442, 8.828], [3.12, 7.67, 7.301], [1.366, 6.71, 5.556], [7.128, 4.826, 13.4], [10.415, 4.47, 15.991], [1.83, 9.694, 24.623], [1.831, 6.196, 24.627], [2.028, 4.361, 15.412], [3.981, 4.467, 20.47], [1.829, 2.694, 24.623], [6.621, 9.675, 19.361], [0.111, 6.141, 20.913], [3.92, 0.946, 20.512], [6.306, 6.219, 13.753], [2.856, 6.407, 20.052], [8.017, 6.075, 20.47], [2.181, 4.187, 19.212], [4.235, 4.447, 22.614], [7.84, 8.072, 18.979], [9.485, 4.452, 22.612], [2.981, 7.945, 24.199], [2.87, 9.528, 20.335], [10.261, 0.669, 18.851], [9.489, 7.944, 22.614], [4.53, 5.991, 11.463], [2.978, 0.945, 24.196], [6.756, 0.947, 22.81], [1.103, 5.95, 18.978], [0.395, 9.694, 23.094], [5.646, 6.196, 23.098], [4.058, 7.911, 20.558], [9.268, 7.938, 20.445], [9.482, 0.951, 22.611], [1.51, 4.447, 22.809], [9.522, 9.698, 24.562], [9.52, 2.699, 24.563], [5.442, 4.467, 19.043], [9.523, 6.196, 24.569], [5.165, 0.904, 18.942], [0.326, 7.953, 18.993], [1.168, 9.875, 19.215], [9.229, 4.464, 20.535], [6.76, 4.448, 22.808], [8.054, 2.835, 20.449], [0.127, 2.706, 20.844], [5.288, 6.196, 20.976], [4.232, 0.946, 22.613], [7.082, 6.196, 24.626], [4.272, 9.697, 24.571], [3.707, 10.34, 15.648], [6.481, 2.522, 19.13], [8.227, 0.947, 24.195], [2.94, 2.716, 21.049], [4.272, 6.194, 24.567], [8.232, 7.945, 24.197], [1.515, 7.946, 22.807], [2.978, 4.444, 24.197], [7.079, 2.698, 24.624], [6.762, 7.945, 22.809], [5.642, 2.697, 23.097], [7.081, 9.695, 24.624], [9.133, 0.95, 20.438], [8.91, 1.344, 15.481], [5.643, 9.695, 23.098], [7.662, 0.829, 19.021], [8.111, 9.67, 20.83], [0.392, 2.697, 23.094], [7.717, 4.288, 14.799], [8.23, 4.447, 24.197], [1.506, 0.946, 22.807], [8.418, 4.485, 16.601], [0.394, 6.197, 23.098], [5.36, 2.665, 20.927], [6.547, 6.35, 19.064], [4.237, 7.952, 22.616], [4.269, 2.696, 24.566], [5.266, 6.246, 14.63], [1.115, 4.891, 16.103], [6.245, 3.743, 12.57], [10.038, 1.086, 15.533], [7.011, 9.303, 11.59], [8.068, 8.653, 15.482], [2.288, 9.399, 17.218], [5.363, 9.712, 20.98], [7.388, 5.932, 17.357], [9.947, 4.779, 18.714], [1.391, 5.84, 16.949], [5.95, 9.105, 12.019], [7.3, 9.106, 16.202], [0.137, 9.702, 20.955], [7.512, 3.115, 17.568], [6.555, 9.602, 16.956], [4.612, 5.116, 14.694], [1.624, 2.667, 19.888], [5.272, 7.974, 18.961], [4.896, 8.903, 12.45], [3.148, 4.414, 14.016], [3.002, 9.877, 16.414], [2.268, 1.174, 19.21]]}, "structure_after_r2SCAN": {"cell_angstrom": [10.5, 10.5, 30.0], "elements": "O Si O Si O O O Si Si Si Si O O O O O O O Si O O O O O O O O Si Si O O O Si Si Si Si O O O O O Si O Si Si O O Si O O O Si Si Si O O Si O O O O O O O O O O Si Si O O Si O O O O Hf O Hf O Hf O O O O O O O Hf O O O O Hf O Hf Hf Hf Hf Hf O O O O O O O O Hf Hf O O O O O O O O Hf Hf O O Hf O Hf O O Hf O Hf O Hf O O Hf O Hf O Hf Hf O Hf O O C C O C O O O O O O O C C O O O O Al O O Al C O", "tags": "11100011011101111000110011011101001011001111000111100000000100000100000112211211111112122112122122112222121111211122211212222222211211212212112211111111111111111111111", "positions_angstrom": [[8.254, 5.206, 12.416], [3.615, 1.522, 12.236], [6.626, 2.378, 10.162], [8.991, 2.382, 6.476], [5.299, 9.043, 7.375], [9.316, 6.219, 5.39], [2.622, 0.281, 12.664], [9.358, 1.832, 11.497], [4.609, 7.704, 7.958], [2.9, 5.743, 11.388], [6.467, 2.193, 11.777], [1.673, 10.326, 10.291], [9.418, 9.768, 7.738], [0.027, 0.891, 12.115], [6.943, 5.754, 9.931], [2.18, 7.133, 10.909], [4.595, 5.047, 9.209], [3.86, 3.095, 8.264], [1.38, 1.75, 6.835], [6.755, 5.609, 5.383], [3.42, 2.666, 13.298], [4.921, 7.614, 9.54], [10.026, 8.776, 5.389], [5.055, 3.831, 6.124], [0.692, 0.367, 15.529], [8.943, 1.273, 10.005], [8.08, 2.36, 7.83], [5.375, 6.118, 10.073], [9.563, 4.993, 11.499], [-0.031, 6.289, 11.918], [10.437, 7.407, 7.588], [9.912, 3.386, 11.597], [5.292, 5.45, 6.056], [2.692, 6.386, 6.407], [2.645, 0.883, 9.531], [8.342, 5.941, 9.016], [5.083, 6.826, 15.558], [9.461, 5.233, 9.893], [0.071, 2.704, 6.749], [8.96, 0.892, 5.772], [2.362, 4.648, 10.223], [1.266, 10.345, 11.866], [2.452, 5.285, 12.842], [0.674, 7.614, 11.258], [9.948, 10.167, 6.24], [8.339, 5.241, 7.575], [8.464, 3.611, 5.557], [7.571, 1.535, 9.124], [7.941, 1.712, 12.327], [0.786, 8.858, 12.315], [5.236, 1.187, 12.137], [4.161, 2.634, 6.742], [5.199, 0.071, 7.89], [8.218, 5.172, 5.956], [0.951, 0.298, 6.237], [2.693, 2.35, 6.07], [10.4, 7.28, 5.957], [2.547, 5.174, 7.5], [3.906, 0.121, 8.869], [10.38, 8.292, 10.0], [8.208, 7.57, 8.857], [5.4, 6.366, 7.423], [3.919, 6.022, 5.373], [6.625, 0.3, 8.598], [1.715, 1.569, 8.399], [3.156, 1.892, 10.703], [4.995, 1.237, 6.764], [9.597, 8.398, 8.588], [3.162, 4.442, 8.828], [3.12, 7.67, 7.301], [1.366, 6.71, 5.556], [7.091, 4.605, 13.347], [10.295, 3.78, 15.745], [1.39, 8.966, 24.309], [1.391, 5.468, 24.314], [1.928, 3.958, 15.269], [3.58, 3.738, 20.153], [1.389, 1.966, 24.31], [6.195, 8.958, 19.039], [-0.319, 5.399, 20.615], [3.488, 0.22, 20.191], [6.279, 5.936, 13.908], [2.441, 5.689, 19.776], [7.594, 5.345, 20.135], [1.779, 3.478, 18.91], [3.796, 3.718, 22.3], [7.417, 7.363, 18.663], [9.045, 3.724, 22.299], [2.541, 7.217, 23.885], [2.442, 8.796, 20.027], [9.825, -0.079, 18.529], [9.049, 7.216, 22.3], [4.537, 5.987, 11.477], [2.538, 0.217, 23.882], [6.316, 0.219, 22.496], [0.712, 5.256, 18.733], [-0.045, 8.966, 22.78], [5.206, 5.468, 22.784], [3.657, 7.193, 20.241], [8.821, 7.221, 20.126], [9.042, 0.223, 22.297], [1.07, 3.718, 22.495], [9.082, 8.97, 24.248], [9.08, 1.971, 24.25], [5.032, 3.759, 18.724], [9.083, 5.468, 24.256], [4.726, 0.194, 18.63], [-0.117, 7.226, 18.727], [0.745, 9.141, 18.912], [8.797, 3.735, 20.228], [6.32, 3.72, 22.494], [7.623, 2.131, 20.129], [-0.292, 1.983, 20.534], [4.871, 5.474, 20.669], [3.792, 0.218, 22.3], [6.642, 5.468, 24.313], [3.832, 8.969, 24.258], [3.422, 9.454, 15.456], [6.058, 1.811, 18.786], [7.787, 0.219, 23.882], [2.519, 1.996, 20.738], [3.832, 5.466, 24.253], [7.792, 7.217, 23.884], [1.075, 7.218, 22.494], [2.538, 3.716, 23.884], [6.639, 1.97, 24.311], [6.322, 7.217, 22.496], [5.202, 1.969, 22.784], [6.641, 8.967, 24.31], [8.709, 0.226, 20.118], [9.048, 1.255, 15.508], [5.203, 8.967, 22.785], [7.231, 0.12, 18.741], [7.681, 8.944, 20.518], [-0.047, 1.968, 22.781], [7.683, 3.847, 14.631], [7.79, 3.719, 23.883], [1.067, 0.217, 22.493], [8.275, 3.708, 16.466], [-0.045, 5.469, 22.784], [4.938, 1.954, 20.61], [6.142, 5.628, 18.7], [3.797, 7.224, 22.303], [3.829, 1.968, 24.252], [5.266, 5.893, 14.792], [0.912, 4.354, 15.892], [6.155, 3.629, 12.461], [10.126, 0.819, 15.511], [7.043, 8.944, 11.738], [7.588, 8.314, 15.049], [1.942, 8.562, 17.008], [4.934, 8.99, 20.668], [7.192, 5.15, 17.163], [9.576, 4.003, 18.404], [1.022, 5.347, 16.736], [6.072, 8.857, 12.374], [6.831, 8.618, 15.858], [-0.293, 8.998, 20.648], [7.119, 2.387, 17.258], [6.146, 9.053, 16.71], [4.562, 4.804, 14.776], [1.206, 1.959, 19.577], [4.854, 7.258, 18.646], [5.113, 8.768, 13.022], [3.121, 4.191, 13.972], [2.697, 9.017, 16.221], [1.82, 0.447, 18.924]]}, "run_times": ["melt and quench of 2 cells with the learned potential PET-MAD, 64 runs (167 atoms): 2,160 to 5,905 s each on 4 vCPUs (AMD EPYC, Intel Xeon).", "r²SCAN relaxation, 125 runs (167 atoms): 148 to 845 s each on 16 vCPUs (AMD EPYC, Intel Xeon).", "HSE06 single point, 4 runs (167 atoms): 375 to 515 s each on 16 vCPUs (AMD EPYC)."]}